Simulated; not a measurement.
{"formula": "CsNaMoBr6", "space_group": "P312", "property": "relaxed structure and formation energy", "method": {"name": "r²SCAN+U+rVV10 (U = 2.7 eV on Mo)", "program": "dft", "known_error": "On oxides and halides with a U in our tests, it missed measured formation enthalpies by 0.03 eV per atom and volumes by 2% on average. Its competing phases and elements may have used any of our builds. Put on one zero, their energies agreed within 0.13 meV per atom in nine of ten, but about one magnetic run in fifty ended in another state."}, "notes": ["A learned potential took the relaxation's first steps, and DFT finished it. No distortion of lower symmetry was looked for, except any that an order of spins or orbitals brings, so the crystal may be unstable against one.", "The hull is built from a list of measured and predicted phases of these elements, in the same method. Most of those were relaxed by a learned potential and then loosely by DFT, which in a few left the potential's cell as it was.", "The energies of the metals with a U, and of O₂, F₂ and Cl₂, each have a shift that is fitted to measured formation enthalpies.", "The formation energy is relative to bcc Cs, bcc Na, Mo's fitted energy and solid Br₂.", "Our list of phases has no other structure of this formula, so none was compared.", "r²SCAN+U+rVV10 can choose the wrong magnetic order, or give one to a crystal that really has none."], "caution": "Some of these results are doubtful; see the notes after them.", "structure": {"cell": {"a": 7.111, "c": 7.902}, "sites": [["Cs", "1a", 0, 0, 0], ["Na", "1d", "1/3", "2/3", 0.5], ["Mo", "1f", "2/3", "1/3", 0.5], ["Br", "6l", 0.3776, 0.0366, 0.6884]], "relaxed_in": "r²SCAN+U+rVV10 (U = 2.7 eV on Mo)", "before_relaxation": {"source": "a calculated one from the Alexandria database", "space_group": "P312", "cell": {"a": 7.367, "c": 7.876}, "sites": [["Cs", "1a", 0, 0, 0], ["Na", "1d", "1/3", "2/3", 0.5], ["Mo", "1f", "2/3", "1/3", 0.5], ["Br", "6l", 0.3909, 0.0431, 0.6895]]}}, "values": {"formation_energy_eV_per_atom": -1.185, "energy_above_hull_meV_per_atom": 108, "band_gap_eV": 0.86, "gap_is_direct": false, "least_direct_gap_eV": 1.03, "density_g_per_cm3": 3.51, "volume_Å3_per_atom": 38.45, "magnetic_order": "ferromagnetic", "kind_of_order_is_decided_in_this_method": false, "net_moment_μB_per_formula_unit": 2.0, "dimensions_of_bonding": 3, "is_polar": false, "nearest_neighbours_Å": {"Mo–Br": 2.56, "Na–Br": 2.9, "Cs–Br": 3.56}, "neighbours": {"Cs": "6 Br at 3.56 Å [CsBr₆ octahedron, angles 77 to 108°]", "Na": "6 Br at 2.90 Å [NaBr₆ octahedron, angles 76 to 96°]", "Mo": "6 Br at 2.56 Å [MoBr₆ octahedron]", "Br": "1 Mo at 2.56 Å, 1 Na at 2.90 Å and 1 Cs at 3.56 Å"}, "lowest_mixture_of_other_formulas": [{"formula": "Cs3Mo2Br9", "space_group": "P6_3/mmc", "share_of_atoms": 0.346, "formation_energy_eV_per_atom": -1.465, "structure_is_from": "the Materials Project"}, {"formula": "MoBr3", "space_group": "R-3", "share_of_atoms": 0.247, "formation_energy_eV_per_atom": -0.895, "structure_is_by_analogy": true}, {"formula": "NaBr", "space_group": "Fm-3m", "share_of_atoms": 0.222, "formation_energy_eV_per_atom": -1.8, "structure_is_from": "the Materials Project"}, {"formula": "CsBr4", "space_group": "P2_1/c", "share_of_atoms": 0.185, "formation_energy_eV_per_atom": -0.894, "structure_is_by_analogy": true}], "energy_above_that_mixture_meV_per_atom": 108}, "notes_on_the_results": {"notes": ["Through its 6 Br, Na shares edges with 3 Mo. Through its 6 Br, Mo shares edges with 3 Na. That count leaves out Cs.", "The magnetic order is undecided, since the lowest states are too close to rank with confidence. The spins lie 7.1 Å or more apart and hardly couple, so they would be paramagnetic at all but the lowest temperatures.", "The gap depends on the order: in r²SCAN+U+rVV10 and on the same k-points, another state, with opposed spins and no net moment, has a gap that is 0.06 eV wider.", "Occupations of the d shells' natural orbitals, out of 1 for each spin, with U = 2.7 eV on Mo: Mo, majority 0.99 × 2, 0.47 × 2, 0.33 and minority 0.40 × 2, 0.18, 0.14 × 2.", "The electrons with a U may settle in several states, and this is the lowest that a search found in this cell.", "The band gap is indirect, from M to Γ. Both edges of the gap belong to the majority spin. The least direct gap within one spin lies at a point near k = (0, 0, 0.1). Here k is in the reciprocal axes of the conventional cell.", "The gap in r²SCAN+U+rVV10 may be too narrow, but a U on Mo or W can also open a gap in a crystal that is really a metal."]}, "run_times": {"relaxation_and_ground_state": ["The learned potential PET-MAD, first guess at the structure, which DFT may not use (9 atoms): 9 s on 4 vCPUs (AMD EPYC).", "r²SCAN+U+rVV10 single point, 5 runs (9 atoms, spin-polarised): from 12 s (48 k-points) to 26 s (4×4×4 k-mesh, light settings) on 4 vCPUs, summing to 96 s.", "r²SCAN+U+rVV10 single point, 4 runs (spin-polarised): from 8 s (18 atoms, 32 k-points, light settings) to 19 s (9 atoms, 192 k-points) on 16 vCPUs (Intel Xeon), summing to 56 s.", "r²SCAN+U+rVV10 search for the lowest filling of the orbitals, 2 runs (9 atoms, 2×2×2 k-mesh, spin-polarised, light settings): 23 s to 2.0 min each on 4 vCPUs (Intel Xeon).", "r²SCAN+U+rVV10 relaxation, 3 runs (spin-polarised): from 19 s (9 atoms, 150 k-points, 2 steps) to 25 s (9 atoms, 4×4×4 k-mesh, 6 steps) on 16 vCPUs (Intel Xeon), summing to 68 s.", "r²SCAN+U+rVV10 single point (9 atoms, 4×4×4 k-mesh, light settings): 28 s on 4 vCPUs (Intel Xeon).", "r²SCAN+U+rVV10 single point with band energies, 2 runs (9 atoms, 150 k-points, spin-polarised): 18 s (bands at 15 k-points) and 28 s (bands at 68 k-points) on 16 vCPUs (Intel Xeon).", "Together these used 64 vCPU-minutes."]}}